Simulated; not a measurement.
{"formula": "Y7Au3", "space_group": "P6_3mc", "property": "electric field gradients and quadrupole couplings", "method": {"name": "r²SCAN", "program": "dft", "known_error": "These runs use the DFT code's usual PAW data, as the ground state did."}, "notes": ["The gradients are for atoms at rest. Vzz is the tensor's principal value of largest size. A coupling is the size of eQVzz/h, for the isotope's tabulated quadrupole moment Q (Stone, IAEA, INDC(NDS)-0833, 2021). A site's number counts its element's sites in the structure's order.", "Spin–orbit coupling is left out, which can move the gradients at and beside Au. In our tests it moved some heavy elements' by next to nothing, and Bi's in Bi₂Se₃ by over half.", "The gradients are those of the magnetic state, whose order, uneven filling of the orbitals or slight distortion can give a site a gradient or an asymmetry that the structure's symmetry forbids. Where it makes a site's atoms differ, the largest is given. An NQR line leaves out the hyperfine field of that order, which would split it.", "The remaining notes are on the crystal's structure and ground state.", "r²SCAN can give a metal moments that are too large, or that the real one lacks, and can choose the wrong order."], "caution": "Some of these results are doubtful; see the notes after them.", "structure": {"cell": {"a": 10.074, "c": 6.424}, "sites": [["Y", "2b", "1/3", "2/3", 0], ["Y", "6c", 0.1283, 0.8717, 0.1779], ["Y", "6c", 0.4617, 0.5383, 0.4877], ["Au", "6c", 0.1904, 0.8096, 0.7526]], "relaxed_in": "r²SCAN", "starting_structure": "a calculated one from the Alexandria database"}, "values": {"sites": {"Y1": {"Vzz_1e21_V_per_m2": -0.32, "asymmetry": 0.0}, "Y2": {"Vzz_1e21_V_per_m2": -7.26, "asymmetry": 0.9}, "Y3": {"Vzz_1e21_V_per_m2": 5.16, "asymmetry": 0.6}, "Au": {"Vzz_1e21_V_per_m2": 38.9, "asymmetry": 0.36, "Vzz_axis": "at 48° to its shortest bond (to Y)", "isotope": "197Au", "quadrupole_coupling_size_MHz": 515, "highest_NQR_line_MHz": 263}}}, "ground_state": {"method": "r²SCAN", "program": "dft", "energy_above_hull_meV_per_atom": 41, "magnetic_order": "ferromagnetic"}, "notes_on_the_results": {"notes": ["By Löwdin's projections in the DFT code, Au's d orbitals hold 9.53 electrons, and dxy + dx²−y² − (dxz + dyz)/2 − dz² is +0.01, with z along the axis of Vzz. These counts move charge from anions to cations, so they compare only between sites with like neighbours, and to about 0.03 electron. A positive imbalance makes Vzz more positive, but uneven p orbitals, which aren't counted, often outweigh it.", "The gradient at Au is less sure than the known error says. Those of linear gold(I) were 11 to 38% too small, and those of square-planar gold(III) up to 1.9 mm/s off, most of all where the measured one is near zero.", "At Y1, Y2 and Y3, a coarser mesh of k-points may change the gradient by up to a quarter, or by 0.04 × 10²¹ V/m² where it is small.", "Where the asymmetry is near 1, Vzz's sign and axis say little."]}, "run_times": {"this_property": ["r²SCAN single point with electric field gradients (20 atoms, 490 k-points, spin-polarised): 3.9 min on 16 vCPUs (Intel Xeon).", "r²SCAN single point with electric field gradients on a coarser k-mesh as a check (20 atoms, 200 k-points, spin-polarised): 12 min on 4 vCPUs (Intel Xeon).", "r²SCAN single point (20 atoms, 200 k-points, spin-polarised): 2.2 min on 16 vCPUs (AMD EPYC).", "Together these used 2.4 vCPU-hours."]}}